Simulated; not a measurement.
{"formula": "NbMn3Rh4", "space_group": "P4/mmm", "property": "electric field gradients and quadrupole couplings", "method": {"name": "r²SCAN", "program": "dft", "known_error": "In our tests on 74 crystals, none a known magnet or with a U, 83 quadrupole couplings lay typically 10% from the measured ones, but small ones can be far off, and in four salts with nearly degenerate d orbitals Fe's Mössbauer splittings were mostly 1.6 to 3 times too large."}, "notes": ["The gradients are for atoms at rest. Vzz is the tensor's principal value of largest size. A coupling is the size of eQVzz/h, for the isotope's tabulated quadrupole moment Q (Stone, IAEA, INDC(NDS)-0833, 2021). A site's number counts its element's sites in the structure's order.", "The gradients are those of the magnetic state, whose order, uneven filling of the orbitals or slight distortion can give a site a gradient or an asymmetry that the structure's symmetry forbids. Where it makes a site's atoms differ, the largest is given. An NQR line leaves out the hyperfine field of that order, which would split it.", "The remaining notes are on the crystal's structure and ground state.", "r²SCAN can give a metal moments that are too large, or that the real one lacks, and can choose the wrong order.", "r²SCAN's large moments on Mn made several metals' volumes over 5% too large in our tests."], "caution": "Some of these results are doubtful; see the notes after them.", "structure": {"cell": {"a": 4.348, "c": 6.177}, "sites": [["Nb", "1a", 0, 0, 0], ["Mn", "1b", 0, 0, 0.5], ["Mn", "1c", 0.5, 0.5, 0], ["Mn", "1d", 0.5, 0.5, 0.5], ["Rh", "4i", 0, 0.5, 0.2494]], "relaxed_in": "r²SCAN", "starting_structure": "a calculated one from the Alexandria database"}, "values": {"sites": {"Nb": {"Vzz_1e21_V_per_m2": -0.08, "asymmetry": 0.0, "Vzz_axis": "along c", "isotope": "93Nb", "quadrupole_coupling_size_MHz": 0.614, "highest_NQR_line_MHz": 0.102}, "Mn1": {"Vzz_1e21_V_per_m2": 0.32, "asymmetry": 0.0, "isotope": "55Mn", "quadrupole_coupling_size_MHz": 2.58, "highest_NQR_line_MHz": 0.774}, "Mn2": {"Vzz_1e21_V_per_m2": -0.73, "asymmetry": 0.0, "isotope": "55Mn", "quadrupole_coupling_size_MHz": 5.82, "highest_NQR_line_MHz": 1.75}, "Mn3": {"Vzz_1e21_V_per_m2": 0.12, "asymmetry": 0.0, "isotope": "55Mn", "quadrupole_coupling_size_MHz": 0.951, "highest_NQR_line_MHz": 0.285}, "Rh": {"Vzz_1e21_V_per_m2": 3.29, "asymmetry": 0.82}}}, "ground_state": {"method": "r²SCAN", "program": "dft", "energy_above_hull_meV_per_atom": 0, "magnetic_order": "ferromagnetic"}, "notes_on_the_results": {"notes": ["At Nb, a coarser mesh of k-points changes the gradient by 45%.", "By Löwdin's projections, Nb's d orbitals hold 4.14 electrons, and dxy + dx²−y² − (dxz + dyz)/2 − dz² is −0.03, with z along the axis of Vzz. These counts move charge from anions to cations, so they compare only between sites with like neighbours, and to about 0.03 electron. A positive imbalance makes Vzz more positive, but uneven p orbitals, which aren't counted, often outweigh it.", "At Mn1, Mn2, Mn3 and Rh, a coarser mesh of k-points may change the gradient by up to a quarter, or by 0.04 × 10²¹ V/m² where it is small.", "Where the asymmetry is near 1, Vzz's sign and axis say little."]}, "run_times": {"this_property": ["r²SCAN single point with electric field gradients, 2 runs (8 atoms, spin-polarised): 28 s (1,694 k-points) and 29 s (3,388 k-points) on 16 vCPUs (AMD EPYC).", "r²SCAN single point (8 atoms, 720 k-points, spin-polarised): 1.9 min on 4 vCPUs (Intel Xeon).", "Together these used 23 vCPU-minutes."]}}